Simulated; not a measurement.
{"formula": "Ti2VTe4", "space_group": "Cm", "property": "effective masses", "method": {"name": "r²SCAN without spin–orbit coupling or phonons, as the bare bands' conductivity masses, averaged over each edge's carriers at 300 K", "program": "The DFT code and BoltzTraP2 26.3.1", "known_error": "Our tests don't cover masses that fail their checks, or that are from a gap under 0.1 eV."}, "notes": ["The remaining notes are on the crystal's structure and ground state.", "r²SCAN can choose the wrong magnetic order, or give one to a crystal that really has none."], "caution": "Some of these results are doubtful; see the notes after them.", "values": {"electron_mass_mₑ": null, "hole_mass_mₑ": null}, "structure": {"cell": {"a": 14.439, "b": 3.96, "c": 7.018, "beta": 118.48}, "sites": [["Ti", "2a", 0, 0, 0], ["Ti", "2a", 0.2417, 0, 0.2805], ["V", "2a", 0.496, 0, 0.5645], ["Te", "2a", 0.1318, 0, 0.8289], ["Te", "2a", 0.3627, 0, 0.7421], ["Te", "2a", 0.612, 0, 0.323], ["Te", "2a", 0.8785, 0, 0.2499]], "relaxed_in": "r²SCAN", "starting_structure": "a calculated one from the Materials Project"}, "ground_state": {"method": "r²SCAN", "program": "dft", "energy_above_hull_meV_per_atom": 28, "magnetic_order": "antiferromagnetic", "kind_of_order_is_decided_in_this_method": false}, "notes_on_the_results": {"notes": ["Carrier masses, by BoltzTraP2 on the DFT code's bands in r²SCAN without spin–orbit coupling, whose gap is 0.06 eV. They are averaged over the carriers in all of a band edge's valleys at 300 K, with one relaxation time, and over magnetic domains. The figures in these notes are only a guide, and aren't given as values.", "Electrons: 1.78 mₑ at 27° from the normal to the ab plane, 1.85 along b and 3.38 at 8° from [10−1], with a harmonic mean of 2.14. Their density-of-states mass, with all bands and valleys, is 2.44 mₑ. At the edge's own wavevector, the next band of its spin lies 0.26 eV higher. Among the states within 0.1 eV of the edge, that vertical distance falls to about 0.07 eV.", "Holes: 0.93 mₑ along b, 1.10 along a and 4.34 normal to the ab plane, with a harmonic mean of 1.35. Their density-of-states mass, with all bands and valleys, is 2.79 mₑ. At the edge's own wavevector, the next band of its spin lies 0.53 eV lower. Among the states within 0.1 eV of the edge, that vertical distance falls to about 0.33 eV.", "The magnetic cell is twice as large as the crystal's primitive cell. That folds the bands, so the next band can be the same one, brought from another wavevector.", "With a gap under 0.1 eV the masses are unsure, since a slight error in the levels could close it, or change a light mass greatly.", "The remaining notes are on the crystal's structure and ground state.", "The crystal lies 28 meV per atom above another structure of this formula, one from the Materials Project in space group C2/m.", "The magnetic order is undecided, since the lowest states are too close to rank with confidence.", "In its magnetic order, a distortion strains the crystal by up to 0.4% and shifts atoms by up to 0.02 Å, which is averaged out in the structure that is given.", "Calculated moments can open a gap as narrow as this crystal's in one that is really a metal, as r²SCAN's do in TaSe₂, though a real gap may also be wider."]}, "run_times": {"this_property": ["r²SCAN single point with band energies, 6 runs (14 atoms, 280 k-points, spin-polarised): from 91 s (bands at 1 k-point) to 2.4 min (bands at 252 k-points) on 16 vCPUs (AMD EPYC), summing to 12 min.", "BoltzTraP2, band interpolation and Boltzmann transport (14 atoms, 14 bands, 592 irreducible k-points): 9 s on 4 vCPUs (Intel Xeon).", "Together these used 3.3 vCPU-hours."]}}